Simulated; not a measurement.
{"material": "amorphous SiO₂/largely crystalline HfO₂ with an oxide layer of 75% Lu and 25% Sn", "family": "dipole layers between amorphous silica and largely crystalline hafnia", "design": {"dopant": "Sn", "codopant": "Lu", "share": 75}, "added_cations_1e14_per_cm2": {"Lu": 5.44, "Sn": 1.81}, "method": "Learned potentials made this structure. NEP89 quenched the two films, and PET-MAD relaxed them, and then, with every mass set to 25 u, melted the middle of the stack at 5000 K, held it at 3200 K for 4.5 ps, cooled it to 1400 K in 9 ps and then to 100 K, and relaxed it. r²SCAN at 500 eV (PAW, Γ point, dipole correction) then relaxed it for up to 12 steps, towards 0.12 eV/Å. Atoms tagged 0 stayed where the potentials put them, and those tagged 2 moved as one body. The undoped stacks' and crystalline oxides' values were calculated beforehand in the DFT code, with the same PAW files. A threshold shift is the vacuum step of a blank, which is the same stack with a layer of HfO₂, less this stack's.", "check_against_measurements": "This method missed its check: for six elements, differences between mean shifts were 0.32 V off, where 0.25 was allowed and predicting no change gives 0.44. That supports a large change's direction, and not its size. The other quantities are unchecked. No measured shift was compared for Lu. No measured shift was compared for Sn.", "limits": "There is no silicon channel, gate metal or fixed charge, and the layer was put at the interface by hand. The potentials have no explicit long-range electrostatics. PET-MAD's energies favour large dipoles more than r²SCAN's do, so it probably exaggerates differences between layers. The slab's free faces can set its gap. The melt's height is fixed by an assumed volume for each oxide, which the added thickness mostly repeats.", "note": "This is one small glass. Its step scatters from glass to glass by 0.6 to 1.2 V, depending on the layer, so only the mean of many is a prediction. A state's shares are as the DFT code divides it among the atoms, and another division would give other shares.", "zero_of_the_shifts": "The blank only adds HfO₂ to HfO₂, which should shift nothing, yet its vacuum step lies 0.26 ± 0.05 V from that of the stack with no layer, for an unknown cause. So the zero of these shifts is unsure by about that much, and those from the blank were mostly more negative than the measured ones.", "threshold_shift_of_all_cells_V": {"mean": -0.332, "standard_error": 0.072, "cells": 120, "mean_from_the_stack_with_no_layer": -0.061}, "r2SCAN": {"vacuum_step_hafnia_less_silica_eV": -1.954, "slab_gap_eV": 1.668, "highest_filled_state_shares": {"Si": 0.01, "O": 0.88, "Hf": 0.0, "Lu": 0.11, "Sn": 0.0}, "lowest_empty_state_shares": {"Si": 0.02, "O": 0.54, "Hf": 0.03, "Lu": 0.01, "Sn": 0.4}, "threshold_shift_V": 0.581, "largest_force_left_eV_per_angstrom": 0.097, "dopants": {"Lu": {"effective_coordination_number": 4.44, "oxygen_bond_angstrom": 2.163, "share_of_its_oxygens_on_Si": 0.64, "share_of_its_oxygens_on_Hf": 0.32}, "Sn": {"effective_coordination_number": 4.42, "oxygen_bond_angstrom": 2.021, "share_of_its_oxygens_on_Si": 0.5, "share_of_its_oxygens_on_Hf": 0.38}}, "Si_O_Si_bridges": 39, "oxygens_on_one_Si": 18, "O_O_bonds": 0}, "structure_from_the_learned_potentials": {"cell_angstrom": [10.5, 10.5, 29.0], "elements": "Si Si Si O Si O Si O O O O Si Si Si Si O O Si O Si Si O O Si O Si O O Si O O Si O Si O Si Si O Si Si Si O O O O O O O O Si O O O O Si O O O O O O O O O O O O O O O O O O Hf Hf O O O O O O O O O Hf O O O O O O O O Hf O O O Hf O Hf O O Hf O Hf Hf Hf O O O Hf O O Hf Hf O O Hf O O Hf Hf O O O Hf Hf O O Hf Hf O Hf O O O O Hf Hf O O Hf O O Lu Lu O O Sn O Sn Lu O Lu Lu O O O O O O O O O Lu", "tags": "101111000111011101011101101001101000010001110000010101001001000001010111211112112111222122212111221211221122222222112222112121111211212112121221111111111111111111111", "positions_angstrom": [[3.087, 5.721, 16.026], [4.583, 10.281, 6.127], [4.363, 6.697, 10.617], [10.37, 0.503, 11.882], [4.998, 9.449, 14.977], [8.395, 4.204, 10.066], [7.96, 3.932, 8.513], [3.571, 0.845, 5.369], [2.392, 4.998, 7.631], [3.586, 5.765, 14.478], [5.732, 6.68, 9.704], [8.314, 7.743, 11.934], [2.43, 1.911, 5.886], [2.765, 1.501, 11.379], [5.246, 2.22, 10.484], [2.798, 0.926, 9.849], [4.439, 0.126, 7.73], [10.464, 6.349, 13.903], [9.932, 1.533, 7.386], [7.855, 3.73, 11.514], [9.526, 10.16, 10.794], [4.124, 8.176, 11.115], [4.771, 2.489, 8.908], [0.026, 2.051, 12.355], [4.454, 5.627, 11.882], [3.667, 1.329, 8.532], [3.138, 6.192, 9.701], [2.744, 3.464, 5.458], [8.448, 7.494, 6.684], [8.378, 9.369, 11.628], [3.323, 3.078, 14.317], [3.612, 7.319, 6.414], [0.323, 2.167, 13.901], [7.721, 10.218, 5.946], [0.664, 5.128, 5.766], [2.115, 6.365, 8.463], [6.062, 6.389, 8.153], [8.938, 0.779, 9.767], [2.249, 4.91, 6.007], [8.604, 1.15, 8.239], [9.87, 1.815, 5.782], [3.107, 0.339, 12.413], [9.411, 7.251, 13.021], [8.814, 7.072, 10.5], [9.361, 3.34, 5.444], [0.924, 1.578, 5.317], [7.606, 2.42, 8.054], [9.434, 7.773, 7.962], [8.337, 8.736, 5.644], [9.971, 7.573, 9.456], [4.711, 6.505, 7.293], [3.926, 2.698, 11.395], [7.852, 10.403, 7.558], [5.941, 8.942, 16.19], [9.651, 4.77, 6.188], [9.295, 4.494, 7.761], [0.702, 6.553, 9.246], [6.132, 10.405, 5.6], [3.072, 6.178, 5.358], [6.494, 3.009, 11.072], [4.128, 8.732, 5.828], [7.008, 7.414, 7.378], [8.808, 6.131, 5.854], [6.715, 4.896, 8.142], [2.352, 7.602, 7.424], [9.119, 2.86, 12.116], [8.712, 0.802, 5.202], [1.872, 6.135, 19.033], [2.51, 1.845, 7.513], [10.425, 9.051, 10.018], [6.816, 7.531, 12.493], [7.396, 4.624, 12.818], [8.703, 1.71, 23.724], [3.486, 7.011, 19.602], [8.607, 10.488, 19.595], [5.142, 7.036, 18.238], [4.546, 10.438, 18.203], [8.673, 3.461, 21.77], [1.446, 2.513, 11.632], [7.198, 0.094, 17.84], [1.018, 8.696, 23.798], [4.761, 8.741, 20.152], [9.977, 0.02, 18.01], [2.32, 8.69, 19.314], [4.828, 5.199, 22.254], [8.707, 8.703, 23.734], [8.67, 10.45, 21.778], [9.85, 7.093, 17.818], [5.947, 3.452, 21.958], [3.457, 1.703, 23.736], [8.676, 6.961, 21.768], [1.338, 1.869, 16.693], [0.703, 6.955, 21.968], [5.787, 1.692, 18.358], [4.009, 2.66, 17.94], [9.799, 5.247, 20.045], [3.459, 8.694, 23.724], [7.417, 6.952, 23.35], [4.17, 4.951, 16.932], [10.083, 5.207, 22.255], [9.827, 1.657, 20.138], [3.621, 10.204, 15.418], [7.412, 3.456, 23.35], [3.424, 6.932, 21.776], [8.813, 7.069, 19.695], [3.259, 10.294, 19.741], [10.083, 8.702, 22.267], [3.418, 10.456, 21.779], [3.418, 3.443, 21.77], [3.457, 5.19, 23.73], [10.084, 1.704, 22.262], [1.016, 1.705, 23.792], [1.014, 5.204, 23.788], [7.415, 10.454, 23.358], [5.834, 8.9, 18.285], [1.053, 5.572, 13.043], [0.695, 3.454, 21.972], [2.168, 10.45, 23.368], [6.268, 8.7, 23.782], [0.696, 10.452, 21.984], [8.278, 3.644, 19.523], [6.017, 5.303, 17.479], [6.262, 5.203, 23.779], [6.661, 5.346, 15.584], [8.704, 5.211, 23.721], [0.544, 5.19, 18.022], [7.209, 0.4, 15.743], [8.912, 9.706, 15.604], [4.655, 1.738, 20.176], [2.167, 6.946, 23.361], [3.327, 3.329, 19.655], [1.487, 3.668, 18.958], [4.826, 1.704, 22.26], [9.819, 8.789, 20.185], [6.264, 1.709, 23.783], [9.614, 3.479, 18.037], [7.388, 1.746, 19.733], [4.835, 8.698, 22.257], [0.557, 1.905, 18.523], [5.942, 10.453, 21.973], [1.171, 9.752, 15.994], [2.167, 3.45, 23.359], [5.949, 6.948, 21.959], [4.352, 5.083, 20.047], [8.173, 4.046, 14.75], [10.373, 1.02, 15.476], [9.637, 5.403, 14.923], [3.052, 7.313, 16.505], [2.443, 8.502, 15.083], [5.658, 1.536, 16.262], [10.173, 8.726, 16.764], [3.445, 1.943, 15.936], [2.087, 1.384, 19.658], [4.931, 9.764, 12.038], [5.665, 6.128, 13.561], [6.027, 10.318, 14.072], [7.471, 5.628, 19.045], [6.706, 3.507, 18.073], [8.389, 1.957, 15.411], [4.311, 8.288, 14.032], [0.66, 7.536, 14.896], [5.521, 0.663, 10.676], [1.616, 5.111, 16.37], [7.476, 8.613, 19.369], [2.799, 4.387, 12.866]]}, "structure_after_r2SCAN": {"cell_angstrom": [10.5, 10.5, 29.0], "elements": "Si Si Si O Si O Si O O O O Si Si Si Si O O Si O Si Si O O Si O Si O O Si O O Si O Si O Si Si O Si Si Si O O O O O O O O Si O O O O Si O O O O O O O O O O O O O O O O O O Hf Hf O O O O O O O O O Hf O O O O O O O O Hf O O O Hf O Hf O O Hf O Hf Hf Hf O O O Hf O O Hf Hf O O Hf O O Hf Hf O O O Hf Hf O O Hf Hf O Hf O O O O Hf Hf O O Hf O O Lu Lu O O Sn O Sn Lu O Lu Lu O O O O O O O O O Lu", "tags": "101111000111011101011101101001101000010001110000010101001001000001010111211112112111222122212111221211221122222222112222112121111211212112121221111111111111111111111", "positions_angstrom": [[3.304, 5.774, 15.927], [4.583, 10.281, 6.127], [4.39, 6.673, 10.601], [10.468, 0.519, 11.876], [5.349, 9.414, 14.864], [8.411, 4.241, 10.046], [7.96, 3.932, 8.513], [3.571, 0.845, 5.369], [2.392, 4.998, 7.631], [3.772, 5.761, 14.376], [5.752, 6.73, 9.691], [8.43, 7.77, 11.916], [2.43, 1.911, 5.886], [2.893, 1.415, 11.376], [5.347, 2.157, 10.436], [2.856, 0.848, 9.849], [4.439, 0.126, 7.73], [10.665, 6.388, 13.794], [9.932, 1.533, 7.386], [7.938, 3.696, 11.477], [9.603, 10.186, 10.779], [4.132, 8.124, 11.18], [4.771, 2.489, 8.908], [0.159, 2.092, 12.265], [4.584, 5.567, 11.812], [3.667, 1.329, 8.532], [3.154, 6.193, 9.693], [2.744, 3.464, 5.458], [8.448, 7.494, 6.684], [8.474, 9.399, 11.636], [3.588, 3.044, 14.216], [3.612, 7.319, 6.414], [0.498, 2.349, 13.789], [7.721, 10.218, 5.946], [0.664, 5.128, 5.766], [2.115, 6.365, 8.463], [6.062, 6.389, 8.153], [8.978, 0.794, 9.767], [2.249, 4.91, 6.007], [8.604, 1.15, 8.239], [9.87, 1.815, 5.782], [3.267, 0.246, 12.397], [9.564, 7.281, 12.961], [8.851, 7.095, 10.478], [9.361, 3.34, 5.444], [0.924, 1.578, 5.317], [7.606, 2.42, 8.054], [9.434, 7.773, 7.962], [8.337, 8.736, 5.644], [10.003, 7.592, 9.438], [4.711, 6.505, 7.293], [4.059, 2.598, 11.397], [7.852, 10.403, 7.558], [6.321, 8.962, 16.069], [9.651, 4.77, 6.188], [9.295, 4.494, 7.761], [0.713, 6.55, 9.25], [6.132, 10.405, 5.6], [3.072, 6.178, 5.358], [6.602, 2.913, 11.066], [4.128, 8.732, 5.828], [7.008, 7.414, 7.378], [8.808, 6.131, 5.854], [6.715, 4.896, 8.142], [2.352, 7.602, 7.424], [9.24, 2.856, 12.017], [8.712, 0.802, 5.202], [2.193, 6.207, 18.916], [2.51, 1.845, 7.513], [10.48, 9.069, 9.993], [6.929, 7.552, 12.457], [7.526, 4.599, 12.781], [9.056, 1.798, 23.548], [3.809, 7.098, 19.415], [8.98, 10.565, 19.415], [5.47, 7.142, 18.076], [4.903, 10.525, 18.033], [9.026, 3.549, 21.594], [1.593, 2.466, 11.544], [7.558, 0.16, 17.687], [1.371, 8.784, 23.622], [5.108, 8.837, 19.99], [10.34, 0.084, 17.835], [2.68, 8.782, 19.121], [5.18, 5.287, 22.078], [9.059, 8.791, 23.558], [9.023, 10.538, 21.602], [10.176, 7.175, 17.66], [6.3, 3.54, 21.782], [3.81, 1.791, 23.56], [9.028, 7.049, 21.593], [1.696, 1.887, 16.536], [1.056, 7.043, 21.793], [6.169, 1.763, 18.2], [4.394, 2.741, 17.769], [10.136, 5.328, 19.886], [3.811, 8.782, 23.548], [7.77, 7.04, 23.174], [4.39, 5.072, 16.882], [10.436, 5.295, 22.08], [10.196, 1.727, 19.967], [3.982, 10.172, 15.304], [7.764, 3.544, 23.174], [3.776, 7.02, 21.6], [9.142, 7.159, 19.528], [3.614, 10.383, 19.564], [10.436, 8.79, 22.091], [3.77, 10.544, 21.604], [3.771, 3.531, 21.594], [3.809, 5.278, 23.554], [10.436, 1.792, 22.086], [1.369, 1.793, 23.617], [1.366, 5.292, 23.612], [7.767, 10.542, 23.182], [6.184, 8.984, 18.149], [1.193, 5.554, 12.915], [1.048, 3.542, 21.796], [2.52, 10.538, 23.192], [6.62, 8.788, 23.606], [1.049, 10.54, 21.808], [8.623, 3.729, 19.363], [6.261, 5.354, 17.391], [6.615, 5.291, 23.604], [6.88, 5.359, 15.505], [9.056, 5.299, 23.545], [0.84, 5.27, 17.91], [7.54, 0.42, 15.579], [9.249, 9.748, 15.453], [5.022, 1.825, 20.005], [2.519, 7.034, 23.185], [3.688, 3.418, 19.464], [1.845, 3.747, 18.787], [5.179, 1.792, 22.084], [10.176, 8.87, 20.012], [6.617, 1.797, 23.607], [9.954, 3.552, 17.882], [7.759, 1.818, 19.574], [5.187, 8.786, 22.082], [0.92, 1.999, 18.354], [6.295, 10.541, 21.798], [1.511, 9.803, 15.79], [2.52, 3.538, 23.183], [6.302, 7.036, 21.784], [4.743, 5.166, 19.857], [8.434, 4.074, 14.685], [10.711, 1.075, 15.314], [9.85, 5.491, 14.872], [3.249, 7.37, 16.38], [2.746, 8.518, 14.881], [6.033, 1.602, 16.1], [10.531, 8.795, 16.601], [3.813, 1.902, 15.815], [2.456, 1.477, 19.477], [5.158, 9.68, 11.952], [5.827, 6.082, 13.494], [6.333, 10.306, 13.934], [7.804, 5.718, 18.89], [7.051, 3.586, 17.946], [8.714, 1.975, 15.293], [4.65, 8.227, 13.962], [0.944, 7.587, 14.702], [5.63, 0.595, 10.545], [1.844, 5.146, 16.238], [7.824, 8.698, 19.231], [2.948, 4.346, 12.791]]}, "run_times": ["melt and quench of 2 cells with the learned potential PET-MAD, 64 runs (165 atoms): 3,863 to 7,156 s each on 4 vCPUs (AMD EPYC).", "r²SCAN relaxation, 128 runs (165 atoms): 141 to 1,082 s each on 16 vCPUs (AMD EPYC, Intel Xeon).", "HSE06 single point, 4 runs (165 atoms): 471 to 678 s each on 16 vCPUs (AMD EPYC)."]}